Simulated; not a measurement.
{"formula": "YAg2Si2", "space_group": "I4/mmm", "property": "dilute substitutional solute", "of": {"solute": "Pd"}, "method": {"name": "r²SCAN supercell, relaxed in a fixed cell and corrected for its strain", "program": "dft", "known_error": "In pure non-magnetic metals, plain r²SCAN missed 22 measured heats of solution by 0.13 eV on average and up to 0.5, 32 changes of volume by 0.6 Å³ and up to 3.8, with transition metals' the worst, and 18 bindings with a vacancy by 0.07 eV and up to 0.2, and all three heats at saturation were 0.3 to 0.7 eV too high; no compound was checked."}, "notes": ["One atom of Pd took the place of one of Ag or Si or Y in a supercell of 50 atoms that repeats every 9.3 Å, and the atoms were relaxed in the fixed cell. Each of three unlike sites was calculated."], "caution": "Some of these results are doubtful; see the notes after them.", "values": {"replaces": "Ag", "heat_of_solution_from_its_element_eV": -1.52, "chemical_potential_of_the_replaced_atom_for_that_heat_from_its_element_eV": -0.08, "heat_of_solution_at_saturation_eV": 0.14, "change_of_volume_Å3_per_solute_atom": -4.2}, "structure": {"cell": {"a": 4.137, "c": 10.733}, "sites": [["Y", "2a", 0, 0, 0], ["Ag", "4d", 0, 0.5, 0.25], ["Si", "4e", 0, 0, 0.3937]], "relaxed_in": "r²SCAN", "starting_structure": "a calculated one from the Materials Cloud three-dimensional crystals database, as copied in the data set Massive Atomic Diversity"}, "ground_state": {"method": "r²SCAN", "program": "dft", "energy_above_hull_meV_per_atom": 0, "magnetic_order": "none"}, "notes_on_the_results": {"notes": ["Its heat of solution on Ag is −1.52 eV, counted from fcc Pd (space group Fm-3m, ferromagnetic in r²SCAN, unlike the real metal; the moments lower that metal by about 10 meV per Pd atom), so dissolving it gives off heat. That is for the growth of the host that favours the solute most, with a chemical potential, counted from the element at 0 K, of −0.08 eV for Ag, in equilibrium with elemental Si and solid Y₂AgSi₃ (structure by analogy). The heat would be −0.11 eV on Si and 1.00 eV on Y, in the growth that favours each. So those differences needn't be site preferences. The Pd prefers the site of Ag to that of Si by 1.59 eV where the host is grown poorest in Ag, the site of Ag to that of Si by 1.34 eV where it is poorest in Si, and the site of Ag to that of Si by 1.51 eV where it is poorest in Y. At saturation the heat on Ag is 0.14 eV, with chemical potentials, counted from the elements at 0 K, of −1.59 eV for Pd and 0.00 eV for Ag, in equilibrium with elemental Ag, elemental Si and solid Y₂PdSi₃ from the Materials Project. The higher the heat at saturation, the less dissolves.", "With the Pd on Ag, relaxing moves the nearest atoms: 4 Si by 0.09 Å inwards; 4 Ag by 0.01 Å outwards. The Pd stays on the site, and as nearest neighbours has 4 Si at 2.49 Å and 4 Ag at 2.94 Å. By the cell's stress and the host's bulk modulus, each atom of Pd would shrink the crystal by 4.2 Å³, or 23% of a mean atom's volume. The Pd has next to no moment.", "On Si the Pd would change the volume by +4.2 Å³, and has 1 Si at 2.23 Å and 4 Ag at 2.74 Å. On Y it would change the volume by +3.9 Å³, ends 1.34 Å off the site, and has 4 Si at 2.50 Å, 2 Ag at 2.87 Å and 1 Y at 2.90 Å.", "No site between the atoms was calculated. Each cell was relaxed again after the Pd had been pushed 0.3 Å off its place, so that no symmetry could hold it. That lowered the cell's energy by 1.03 eV for the lone Pd on Y, and the results above are for that form. A lower form may still have been missed. Zero-point motion and the entropy of vibrations are left out."]}, "run_times": {"this_property": ["Choice of a supercell: 4 s on 16 vCPUs (AMD EPYC).", "r²SCAN single point, 11 runs: from 22 s (5 atoms, 1,960 k-points) to 4.0 min (50 atoms, 196 k-points) on 16 vCPUs (AMD EPYC), summing to 18 min.", "r²SCAN relaxation in a fixed cell, 10 runs (50 atoms, 18 k-points): from 25 s (5 steps) to 64 s (8 steps) on 16 vCPUs (AMD EPYC), summing to 6.4 min.", "Together these used 6.6 vCPU-hours.", "Its runs, timed or not, include those on the perfect crystal, but not any shared ones behind its elements' energies and its competing phases."]}}